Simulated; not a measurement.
{"series": "Ions by the loss of X from SbBrX2, in the gas", "what_changes": "the ligand X", "about": "These values are gathered from the members' own records, and the series may have further members that aren't given here. A pair of members is compared in the methods that have both. The methods disagree on it if two put it in opposite orders, each by more than any stated margin, and it's otherwise too close to tell if one is within that margin. Signs are counted likewise. A percentage is null where the mean size is within the margin. Agreement between methods doesn't show that they're right.", "quantities": [{"quantity": "the threshold at 0 K of dissociative attachment, with the electron on what is lost, in eV", "methods_and_checks": ["A threshold is the least energy that an electron has to bring for the parts at rest, with no barrier or resonance calculated, and a negative one means that the step gives out energy. Single points in PySCF, in a triple-zeta basis with diffuse functions (quadruple zeta for CCSD(T)), on ωB97X-D3(BJ) structures, with a shared spin–orbit shift and, unless the value is vertical, zero-point energy. A member may never have been made. Each ion has the lowest form that any start reached. Other isomers weren't searched for, and may lie lower. Thresholds of attachment aren't checked against measurements."], "members": [{"member": "e⁻ + SbH2Br → SbHBr + H⁻ (X = H)", "ωB97M-V": 1.9, "PBE0-D3(BJ)": 2.01, "r²SCAN-D4": 1.92, "B2GP-PLYP-D3(BJ)": 2.08, "CCSD(T)": 1.96}, {"member": "e⁻ + SbF2Br → SbFBr + F⁻ (X = F)", "ωB97M-V": 1.38, "PBE0-D3(BJ)": 1.38, "r²SCAN-D4": 1.47, "B2GP-PLYP-D3(BJ)": 1.36, "CCSD(T)": 1.48}, {"member": "e⁻ + SbCl2Br → SbClBr + Cl⁻ (X = Cl)", "ωB97M-V": -0.28, "PBE0-D3(BJ)": -0.2, "r²SCAN-D4": -0.23, "B2GP-PLYP-D3(BJ)": -0.23, "CCSD(T)": -0.21}], "agreement": {"margin": 0.05, "all methods": {"on_each_member's_sign": {"agree": 3, "disagree": 0}, "on_each_pair's_order": {"agree": 3, "disagree": 0}}, "PBE0-D3(BJ) against ωB97M-V": {"on_each_member's_sign": {"agree": 3, "disagree": 0}, "on_each_pair's_order": {"agree": 3, "disagree": 0}, "mean_difference": 0.0633, "mean_absolute_difference_as_percent_of_the_mean_size": 5.3, "mean_absolute_difference_in_changes_between_members_as_percent_of_their_mean_size": 5.0}, "r²SCAN-D4 against ωB97M-V": {"on_each_member's_sign": {"agree": 3, "disagree": 0}, "on_each_pair's_order": {"agree": 3, "disagree": 0}, "mean_difference": 0.0533, "mean_absolute_difference_as_percent_of_the_mean_size": 4.5, "mean_absolute_difference_in_changes_between_members_as_percent_of_their_mean_size": 3.2}, "B2GP-PLYP-D3(BJ) against ωB97M-V": {"on_each_member's_sign": {"agree": 3, "disagree": 0}, "on_each_pair's_order": {"agree": 3, "disagree": 0}, "mean_difference": 0.07, "mean_absolute_difference_as_percent_of_the_mean_size": 7.0, "mean_absolute_difference_in_changes_between_members_as_percent_of_their_mean_size": 9.2}, "CCSD(T) against ωB97M-V": {"on_each_member's_sign": {"agree": 3, "disagree": 0}, "on_each_pair's_order": {"agree": 3, "disagree": 0}, "mean_difference": 0.0767, "mean_absolute_difference_as_percent_of_the_mean_size": 6.5, "mean_absolute_difference_in_changes_between_members_as_percent_of_their_mean_size": 1.8}}}, {"quantity": "the threshold at 0 K of dissociative ionisation, in eV", "methods_and_checks": ["A threshold is the least energy that an electron has to bring for the parts at rest, with no barrier or resonance calculated, and a negative one means that the step gives out energy. Single points in PySCF, in a triple-zeta basis with diffuse functions (quadruple zeta for CCSD(T)), on ωB97X-D3(BJ) structures, with a shared spin–orbit shift and, unless the value is vertical, zero-point energy. A member may never have been made. Each ion has the lowest form that any start reached. Other isomers weren't searched for, and may lie lower. The check that follows covers only the members that are marked as within it. On 16 measured thresholds of dissociative ionisation (of halomethanes, three hydrides and three carbonyls), ωB97M-V is off by a mean of 0.25 eV (2.1%), which passes the limit of 3% that was set beforehand, as do its trends."], "members": [{"member": "e⁻ + SbH2Br → SbHBr⁺ + H + 2 e⁻ (X = H)", "ωB97M-V": 11.0, "PBE0-D3(BJ)": 10.94, "r²SCAN-D4": 11.01, "B2GP-PLYP-D3(BJ)": 10.87, "CCSD(T)": 10.96}, {"member": "e⁻ + SbF2Br → SbFBr⁺ + F + 2 e⁻ (X = F)", "ωB97M-V": 13.07, "PBE0-D3(BJ)": 12.95, "r²SCAN-D4": 13.11, "B2GP-PLYP-D3(BJ)": 13.0, "CCSD(T)": 13.1}, {"member": "e⁻ + SbCl2Br → SbClBr⁺ + Cl + 2 e⁻ (X = Cl)", "ωB97M-V": 11.54, "PBE0-D3(BJ)": 11.53, "r²SCAN-D4": 11.56, "B2GP-PLYP-D3(BJ)": 11.44, "CCSD(T)": 11.49}], "agreement": {"margin": 0.05, "all methods": {"on_each_member's_sign": {"agree": 3, "disagree": 0}, "on_each_pair's_order": {"agree": 3, "disagree": 0}}, "PBE0-D3(BJ) against ωB97M-V": {"on_each_member's_sign": {"agree": 3, "disagree": 0}, "on_each_pair's_order": {"agree": 3, "disagree": 0}, "mean_difference": -0.0633, "mean_absolute_difference_as_percent_of_the_mean_size": 0.5, "mean_absolute_difference_in_changes_between_members_as_percent_of_their_mean_size": 5.3}, "r²SCAN-D4 against ωB97M-V": {"on_each_member's_sign": {"agree": 3, "disagree": 0}, "on_each_pair's_order": {"agree": 3, "disagree": 0}, "mean_difference": 0.0233, "mean_absolute_difference_as_percent_of_the_mean_size": 0.2, "mean_absolute_difference_in_changes_between_members_as_percent_of_their_mean_size": 1.4}, "B2GP-PLYP-D3(BJ) against ωB97M-V": {"on_each_member's_sign": {"agree": 3, "disagree": 0}, "on_each_pair's_order": {"agree": 3, "disagree": 0}, "mean_difference": -0.1, "mean_absolute_difference_as_percent_of_the_mean_size": 0.8, "mean_absolute_difference_in_changes_between_members_as_percent_of_their_mean_size": 2.9}, "CCSD(T) against ωB97M-V": {"on_each_member's_sign": {"agree": 3, "disagree": 0}, "on_each_pair's_order": {"agree": 3, "disagree": 0}, "mean_difference": -0.02, "mean_absolute_difference_as_percent_of_the_mean_size": 0.3, "mean_absolute_difference_in_changes_between_members_as_percent_of_their_mean_size": 3.9}}}, {"quantity": "the threshold at 0 K of dissociative attachment, with the electron on what remains, in eV", "methods_and_checks": ["A threshold is the least energy that an electron has to bring for the parts at rest, with no barrier or resonance calculated, and a negative one means that the step gives out energy. Single points in PySCF, in a triple-zeta basis with diffuse functions (quadruple zeta for CCSD(T)), on ωB97X-D3(BJ) structures, with a shared spin–orbit shift and, unless the value is vertical, zero-point energy. A member may never have been made. Each ion has the lowest form that any start reached. Other isomers weren't searched for, and may lie lower. Thresholds of attachment aren't checked against measurements."], "members": [{"member": "e⁻ + SbH2Br → SbHBr⁻ + H (X = H)", "ωB97M-V": 0.95, "PBE0-D3(BJ)": 0.95, "r²SCAN-D4": 1.0, "B2GP-PLYP-D3(BJ)": 0.95, "CCSD(T)": 0.96}, {"member": "e⁻ + SbF2Br → SbFBr⁻ + F (X = F)", "note": "The methods disagree on the spin of SbFBr⁻: the triplet is lower in PBE0-D3(BJ) and r²SCAN-D4, by up to 0.08 eV. The relaxed SbFBr⁻ is taken as the singlet in every method.", "ωB97M-V": 2.99, "PBE0-D3(BJ)": 2.97, "r²SCAN-D4": 3.19, "B2GP-PLYP-D3(BJ)": 3.06, "CCSD(T)": 3.09}, {"member": "e⁻ + SbCl2Br → SbClBr⁻ + Cl (X = Cl)", "note": "The methods disagree on the spin of SbClBr⁻: the singlet is lower in ωB97M-V, by up to 0.05 eV. The relaxed SbClBr⁻ is taken as the triplet in every method.", "ωB97M-V": 1.42, "PBE0-D3(BJ)": 1.42, "r²SCAN-D4": 1.43, "B2GP-PLYP-D3(BJ)": 1.39, "CCSD(T)": 1.4}], "agreement": {"margin": 0.05, "all methods": {"on_each_member's_sign": {"agree": 3, "disagree": 0}, "on_each_pair's_order": {"agree": 3, "disagree": 0}}, "PBE0-D3(BJ) against ωB97M-V": {"on_each_member's_sign": {"agree": 3, "disagree": 0}, "on_each_pair's_order": {"agree": 3, "disagree": 0}, "mean_difference": -0.00667, "mean_absolute_difference_as_percent_of_the_mean_size": 0.4, "mean_absolute_difference_in_changes_between_members_as_percent_of_their_mean_size": 1.0}, "r²SCAN-D4 against ωB97M-V": {"on_each_member's_sign": {"agree": 3, "disagree": 0}, "on_each_pair's_order": {"agree": 3, "disagree": 0}, "mean_difference": 0.0867, "mean_absolute_difference_as_percent_of_the_mean_size": 4.9, "mean_absolute_difference_in_changes_between_members_as_percent_of_their_mean_size": 9.3}, "B2GP-PLYP-D3(BJ) against ωB97M-V": {"on_each_member's_sign": {"agree": 3, "disagree": 0}, "on_each_pair's_order": {"agree": 3, "disagree": 0}, "mean_difference": 0.0133, "mean_absolute_difference_as_percent_of_the_mean_size": 1.9, "mean_absolute_difference_in_changes_between_members_as_percent_of_their_mean_size": 4.9}, "CCSD(T) against ωB97M-V": {"on_each_member's_sign": {"agree": 3, "disagree": 0}, "on_each_pair's_order": {"agree": 3, "disagree": 0}, "mean_difference": 0.03, "mean_absolute_difference_as_percent_of_the_mean_size": 2.4, "mean_absolute_difference_in_changes_between_members_as_percent_of_their_mean_size": 5.9}}}]}